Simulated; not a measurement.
{"formula": "K3MnRh3S8", "space_group": "R-3m", "property": "effective masses", "method": {"name": "r²SCAN without spin–orbit coupling or phonons, as the bare bands' conductivity masses, averaged over each edge's carriers at 300 K", "program": "The DFT code and BoltzTraP2 26.3.1", "known_error": "We have no test on magnets or on bands as narrow as its holes', whose masses depend strongly on the functional, and whose real carriers often hop as small polarons."}, "notes": ["A carrier's mass is the harmonic mean over directions.", "The distance to the next band is the least at one k-point, among the states within 0.1 eV of the edge.", "The masses are averaged over magnetic domains.", "The moments are held in their order, which a real crystal may have lost at 300 K. Another order, even of nearly the same energy, can halve or double a heavy mass.", "The remaining notes are on the crystal's structure and ground state.", "r²SCAN can choose the wrong magnetic order, or give one to a crystal that really has none."], "caution": "Some of these results are doubtful; see the notes after them.", "values": {"electron_mass_mₑ": 0.95, "electron_masses_by_direction_mₑ": {"in the ab plane": 0.75, "along c": 2.1}, "electron_density_of_states_mass_mₑ": 1.1, "effective_density_of_conduction_states_at_300_K_per_cm3": 2.9e+19, "distance_to_the_next_conduction_band_of_its_spin_eV": 0.25, "hole_mass_mₑ": 3.5, "hole_masses_by_direction_mₑ": {"in the ab plane": 3.7, "along c": 3.2}, "hole_density_of_states_mass_mₑ": 7.2, "effective_density_of_valence_states_at_300_K_per_cm3": 4.8e+20, "distance_to_the_next_valence_band_of_its_spin_eV": 0.0}, "structure": {"cell": {"a": 7.171, "c": 21.316}, "sites": [["K", "9d", 0.5, 0, 0.5], ["Mn", "3a", 0, 0, 0], ["Rh", "9e", 0.5, 0, 0], ["S", "6c", 0, 0, 0.2773], ["S", "18h", 0.1668, 0.8332, 0.0568]], "relaxed_in": "r²SCAN", "starting_structure": "a calculated one from the Alexandria database"}, "ground_state": {"method": "r²SCAN", "program": "dft", "energy_above_hull_meV_per_atom": 9, "magnetic_order": "antiferromagnetic"}, "notes_on_the_results": {"notes": ["HSE06 puts a band edge in another valley, so the masses may differ from these.", "The gap of these bands, 0.73 eV, is well under HSE06's, 1.29, but HSE06 can overstate the gaps of such compounds, so either may be the nearer.", "The magnetic cell is twice as large as the crystal's primitive cell. That folds the bands, so the next band can be the same one, brought from another wavevector.", "The remaining notes are on the crystal's structure and ground state.", "A non-collinear magnetic order, of which none was calculated, is likely to be lower.", "Without a U, the gap in r²SCAN of a compound with moments on an open d shell can be several times too narrow."]}, "run_times": {"this_property": ["r²SCAN single point with band energies, 7 runs (30 atoms, 64 k-points, spin-polarised): from 27 s (bands at 28 k-points) to 3.2 min (bands at 320 k-points) on 16 vCPUs, summing to 14 min.", "BoltzTraP2, band interpolation and Boltzmann transport (30 atoms, 22 bands, 638 irreducible k-points): 15 s on 4 vCPUs (AMD EPYC).", "Together these used 3.8 vCPU-hours."]}}